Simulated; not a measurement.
{"formula": "Nd3Cu4Sn4", "space_group": "Immm", "property": "electric field gradients and quadrupole couplings", "method": {"name": "r²SCAN", "program": "our DFT code", "known_error": "In our tests on 74 crystals, 83 quadrupole couplings of various elements lay typically 10% from the measured ones, and within 25% four times in five, though small ones can be far off."}, "notes": ["The gradients are for atoms at rest. Vzz is the tensor's principal value of largest size. A coupling is the size of eQVzz/h, for the isotope's tabulated quadrupole moment Q (Stone, IAEA, INDC(NDS)-0833, 2021). A site's number counts its element's sites in the structure's order.", "Spin–orbit coupling is left out, which can move the gradients at and beside Sn. In our tests it moved some heavy elements' by next to nothing, and Bi's in Bi₂Se₃ by over half.", "In our tests on five metals of lanthanides with 4f in the core, each relaxed in both codes, our DFT code's and VASP's gradients at atoms other than the lanthanide and Pt differed by up to a quarter, and small ones and their asymmetries by more.", "Any hyperfine field from the 4f moments of Nd is left out.", "The remaining notes are on the crystal's structure and ground state.", "Nd is calculated as trivalent, with its 4f electrons held in the core, so their moment and levels are left out. Its PAW file is pslibrary's, regenerated with an added f projector that was set by agreement with VASP.", "The ground state's values with spin–orbit coupling are our DFT code's without it, plus the changes that VASP finds in r²SCAN, since our DFT code can't add it with our PAW files that hold 4f electrons in the core."], "caution": "Some of these results are doubtful; see the notes after them.", "values": {"sites": {"Nd1": {"Vzz_1e21_V_per_m2": null}, "Nd2": {"Vzz_1e21_V_per_m2": null}, "Cu": {"Vzz_1e21_V_per_m2": -1.72, "asymmetry": 0.67, "Vzz_axis": "at 19° to its shortest bond (to Cu)", "isotope": "63Cu", "quadrupole_coupling_size_MHz": 9.17, "highest_NQR_line_MHz": 4.92}, "Sn1": {"Vzz_1e21_V_per_m2": 9.97, "asymmetry": 0.63}, "Sn2": {"Vzz_1e21_V_per_m2": 11.1, "asymmetry": 0.65}}}, "structure": {"cell": {"a": 4.563, "b": 7.005, "c": 15.002}, "sites": [["Nd", "2a", 0, 0, 0], ["Nd", "4j", 0.5, 0, 0.3661], ["Cu", "8l", 0, 0.3182, 0.3325], ["Sn", "4h", 0, 0.1998, 0.5], ["Sn", "4i", 0, 0, 0.2162]], "relaxed_in": "r²SCAN", "starting_structure": "a calculated one from the Materials Project"}, "ground_state": {"method": "r²SCAN", "program": "our DFT code", "energy_above_hull_meV_per_atom": 0, "magnetic_order_without_4f_moments": "none"}, "notes_on_the_results": {"notes": ["In 10²¹ V/m², Vzz comes out as −6.79 (asymmetry 0.34) at Nd1 and +4.65 (asymmetry 0.20) at Nd2. That isn't given as a value, since the 4f electrons are frozen as a round shell, which leaves out their own gradient.", "By Löwdin's projections, Cu's d orbitals hold 9.76 electrons, and dxy + dx²−y² − (dxz + dyz)/2 − dz² is +0.01, with z along the axis of Vzz. These counts move charge from anions to cations, so they compare only between sites with like neighbours, and to about 0.03 electron. A positive imbalance makes Vzz more positive, but uneven p orbitals, which aren't counted, often outweigh it.", "At Sn1 and Sn2, a coarser mesh of k-points may change the gradient by up to a quarter, or by 0.04 × 10²¹ V/m² where it is small."]}, "run_times": {"this_property": ["Our DFT code, r²SCAN single point with electric field gradients, 2 runs (11 atoms): 9 s (432 k-points) and 21 s (960 k-points) on 16 vCPUs (AMD EPYC).", "Our DFT code, r²SCAN single point (11 atoms, 432 k-points): 17 s on 16 vCPUs (AMD EPYC).", "Together these used 13 vCPU-minutes."]}}